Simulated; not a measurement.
{"formula": "CsYbF3", "space_group": "Pm-3m", "property": "surface energy and work function", "of": {"face": "(1 1 0)", "terminations": ["CsYbF, with 2 F at 1.62 Å beneath it as cut", "2 F, with CsYbF at 1.62 Å beneath it as cut"]}, "method": {"name": "r²SCAN on a slab", "program": "dft", "known_error": "In our r²SCAN tests, work functions were 0.2 eV too low on average and up to 0.7 (37 faces of 16 crystals), and five elements' mean surface energies within 21% of measurement; compounds' are untested."}, "notes": ["The surface stress is rough: in our test on one face of a metal, it went from 0.8 to 1.9 N/m with the mesh and the thickness.", "The cut breaks 20.1 Cs–F (3.25 Å) and 6.7 Yb–F (2.30 Å) bonds per nm², for the two new faces together.", "The slab's two sides differ, so its energy and stress are their means, and any pair of numbers is in the order of the terminations.", "The slab is bare and stoichiometric. A learned potential (PET-OMat) chose its cut, and r²SCAN relaxed it from the crystal's own positions, with its middle held. A reconstruction may have been missed, and no other thickness was tried.", "The values leave out spin–orbit coupling.", "The remaining notes are on the crystal's structure and ground state.", "r²SCAN binds trivalent Yb too weakly, by about 0.6 eV for each Yb atom beyond its usual error, and divalent YbCl₂ by 0.4, in our tests against measurement."], "caution": "Some of these results are doubtful; see the notes after them.", "structure": {"cell": {"a": 4.591}, "sites": [["Cs", "1a", 0, 0, 0], ["Yb", "1b", 0.5, 0.5, 0.5], ["F", "3c", 0, 0.5, 0.5]], "relaxed_in": "r²SCAN", "starting_structure": "a calculated one from the Materials Project", "slab": {"atoms": 25, "thickness_A": 16.2, "surface_cell": {"a": 4.59, "b": 6.49, "gamma": 90.0}}}, "values": {"mean_surface_energy_J_per_m2": null, "work_function_eV": [1.85, 3.01], "mean_tensile_surface_stress_averaged_over_directions_N_per_m": 0.9, "outer_atoms_move_out_from_slab_middle_A": [{"Cs": 2.33, "Yb": -0.17, "F": -0.2}, {"F": -0.35}]}, "ground_state": {"method": "r²SCAN", "program": "dft", "energy_above_hull_meV_per_atom": 4, "magnetic_order": "none"}, "notes_on_the_results": {"notes": ["Those differ slightly, which adds to the error of any difference between the runs, and can by itself fail a check.", "Relaxed in a learned potential, the crystal would itself distort in this face's cell. That may have lowered the surface energy by up to 0.61 J/m², so it isn't given as a value. The slab's free planes may have distorted too, so its other values are less sure.", "Relaxing moves Cs atoms by up to 2.3 Å, so the values are of a face that has rearranged, and may no longer end as it was cut.", "Another cut of this face, which the learned potential puts about as low or lower, wasn't calculated to the end or failed a check.", "The remaining notes are on the crystal's structure and ground state.", "r²SCAN puts ytterbium's filled 4f states too high, which often closes a gap. In that functional the crystal's electrons nearly fill whole bands, so the real one may well be a semiconductor.", "Spin–orbit coupling takes the ground state's density of states at the Fermi level from 0.28 to 0.00 per eV per atom."]}, "run_times": {"this_property": ["The learned potential PET-OMat, first guess at the structure, which DFT may not use (5 atoms): 8 s on 4 vCPUs (Intel Xeon).", "The learned potential PET-OMat, screening and relaxations of candidate slabs, 3 runs (at most 112 atoms): from 97 s (1 face) to 4.8 min (7 faces) on 16 vCPUs, summing to 9.0 min.", "r²SCAN relaxation in a fixed cell, 6 runs (cell with vacuum): from 48 s (30 atoms, 36 k-points, 6 steps) to 3.6 min (60 atoms, 24 k-points, 11 steps) on 16 vCPUs, summing to 11 min.", "r²SCAN single point, 9 runs: from 8 s (10 atoms, 1,215 k-points) to 2.0 min (50 atoms, 60 k-points, cell with vacuum) on 16 vCPUs (AMD EPYC), summing to 7.7 min.", "r²SCAN single point, 2 runs (5 atoms): 30 s (2,025 k-points) and 36 s (2,160 k-points) on 4 vCPUs (AMD EPYC).", "r²SCAN single point (30 atoms, 81 k-points, cell with vacuum): 7.5 min on 16 vCPUs (AMD EPYC).", "Together these used 9.5 vCPU-hours.", "These runs were for 6 cuts of its faces together."]}}